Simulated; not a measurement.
{"series": "Exchange of hydroxide, oxide or water for C₆H₆O₂, to give M(VI) with 2 × catecholate, at a net charge of 0", "what_changes": "the element M", "about": "These values are gathered from the members' own records, and the series may have further members that aren't given here. A pair of members is compared in the methods that have both. The methods disagree on it if two put it in opposite orders, each by more than any stated margin, and it's otherwise too close to tell if one is within that margin. Signs are counted likewise. A percentage is null where the mean size is within the margin. Agreement between methods doesn't show that they're right.", "quantities": [{"quantity": "log₁₀ K of exchange, with 12 outer waters", "methods_and_checks": ["Single points in def2-TZVPD and SMD water, with any CCSD(T) in a local approximation (DLPNO) and near its basis limit, on B3LYP-D4's structures and vibrations of the lowest forms that a learned potential proposed, at 25 °C. Any CCSD(T) has ωB97M-V's outer waters. All methods share their arrangements, which scatter by about 6 kJ/mol a solute, so small differences between members may be chance. We found too few measured constants of this sort to check it. As a rough guide, this is the check of our binding constants. Against 553 binding constants that were measured, or follow from measured constants, ωB97M-V's values with 12 outer waters were 2.5 powers of ten off on average (50% of their mean size), with a mean error of +1.8."], "members": [{"member": "Mo", "note": "[MoO₂(C₆H₅O₂)(OH)(H₂O)] + C₆H₆O₂ ⇌ [MoO₂(C₆H₅O₂)₂] + 2 H₂O.", "ωB97M-V": -0.8, "PBE0-D3(BJ)": 0.5, "r²SCAN-D4": -1.3}, {"member": "W", "note": "[WO(C₆H₄O₂)(OH)₂(H₂O)] + C₆H₆O₂ ⇌ [WO(C₆H₄O₂)(C₆H₅O₂)(OH)] + 2 H₂O.", "ωB97M-V": -0.1, "PBE0-D3(BJ)": 1.5, "r²SCAN-D4": 0.6}], "agreement": {"margin": 0.5, "all methods": {"on_each_member's_sign": {"agree": 0, "disagree": 0, "too_close_to_tell": 2}, "on_each_pair's_order": {"agree": 1, "disagree": 0}}, "PBE0-D3(BJ) against ωB97M-V": {"on_each_member's_sign": {"agree": 0, "disagree": 0, "too_close_to_tell": 2}, "on_each_pair's_order": {"agree": 1, "disagree": 0}, "mean_difference": 1.45, "mean_absolute_difference_as_percent_of_the_mean_size": null, "mean_absolute_difference_in_changes_between_members_as_percent_of_their_mean_size": 42.9}, "r²SCAN-D4 against ωB97M-V": {"on_each_member's_sign": {"agree": 1, "disagree": 0, "too_close_to_tell": 1}, "on_each_pair's_order": {"agree": 1, "disagree": 0}, "mean_difference": 0.1, "mean_absolute_difference_as_percent_of_the_mean_size": null, "mean_absolute_difference_in_changes_between_members_as_percent_of_their_mean_size": 171.4}}}, {"quantity": "log₁₀ K of exchange, with no outer waters", "methods_and_checks": ["Single points in def2-TZVPD and SMD water, with any CCSD(T) in a local approximation (DLPNO) and near its basis limit, on B3LYP-D4's structures and vibrations of the lowest forms that a learned potential proposed, at 25 °C. Each species' form was chosen by ωB97M-V, allowing for outer waters, and so needn't be its lowest without them, or in another method. We found too few measured constants of this sort to check it. As a rough guide, this is the check of our binding constants. Against 553 binding constants that were measured, or follow from measured constants, ωB97M-V's values with no outer waters were 9.3 powers of ten off on average (185% of their mean size), with a mean error of +9.3."], "members": [{"member": "Mo", "note": "[MoO₂(C₆H₅O₂)(OH)(H₂O)] + C₆H₆O₂ ⇌ [MoO₂(C₆H₅O₂)₂] + 2 H₂O.", "ωB97M-V": 0.4, "PBE0-D3(BJ)": 0.8, "r²SCAN-D4": 0.2, "LC-ωPBE-D3(BJ)": 1.2}, {"member": "W", "note": "[WO(C₆H₄O₂)(OH)₂(H₂O)] + C₆H₆O₂ ⇌ [WO(C₆H₄O₂)(C₆H₅O₂)(OH)] + 2 H₂O.", "ωB97M-V": 0.3, "PBE0-D3(BJ)": 0.8, "r²SCAN-D4": 0.3, "LC-ωPBE-D3(BJ)": 0.8}], "agreement": {"margin": 0.5, "all methods": {"on_each_member's_sign": {"agree": 0, "disagree": 0, "too_close_to_tell": 2}, "on_each_pair's_order": {"agree": 0, "disagree": 0, "too_close_to_tell": 1}}, "PBE0-D3(BJ) against ωB97M-V": {"on_each_member's_sign": {"agree": 0, "disagree": 0, "too_close_to_tell": 2}, "on_each_pair's_order": {"agree": 0, "disagree": 0, "too_close_to_tell": 1}, "mean_difference": 0.45, "mean_absolute_difference_as_percent_of_the_mean_size": null, "mean_absolute_difference_in_changes_between_members_as_percent_of_their_mean_size": null}, "r²SCAN-D4 against ωB97M-V": {"on_each_member's_sign": {"agree": 0, "disagree": 0, "too_close_to_tell": 2}, "on_each_pair's_order": {"agree": 0, "disagree": 0, "too_close_to_tell": 1}, "mean_difference": -0.1, "mean_absolute_difference_as_percent_of_the_mean_size": null, "mean_absolute_difference_in_changes_between_members_as_percent_of_their_mean_size": null}, "LC-ωPBE-D3(BJ) against ωB97M-V": {"on_each_member's_sign": {"agree": 0, "disagree": 0, "too_close_to_tell": 2}, "on_each_pair's_order": {"agree": 0, "disagree": 0, "too_close_to_tell": 1}, "mean_difference": 0.65, "mean_absolute_difference_as_percent_of_the_mean_size": null, "mean_absolute_difference_in_changes_between_members_as_percent_of_their_mean_size": null}}}, {"quantity": "the product's shortest bond from the centre to that ligand, in Å", "methods_and_checks": ["B3LYP-D4 in C-PCM water, with no outer waters. Each species' form was chosen by ωB97M-V, allowing for outer waters, and so needn't be its lowest without them, or in another method."], "members": [{"member": "Mo", "note": "In [MoO₂(C₆H₅O₂)₂].", "B3LYP-D4": 1.943}, {"member": "W", "note": "In [WO(C₆H₄O₂)(C₆H₅O₂)(OH)].", "B3LYP-D4": 1.923}]}]}